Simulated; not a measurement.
{"formula": "GaP", "space_group": "F-43m", "property": "relaxed structure and ground state", "method": {"name": "revPBE+D3", "program": "dft", "in_general": "The crystal is relaxed with density functional theory in a plane-wave PAW code, using revPBE+D3, with spin. That is revPBE, a GGA functional, with the D3(BJ) correction for dispersion forces. DFT starts from a learned potential's guess (PET-MAD or PET-OMat) where that lies near the starting structure, and from the starting structure too where the guess goes far. A few collinear magnetic orders are tried wherever a moment survives, and the relaxation keeps the starting symmetry unless such an order lowers it. All this is at 0 K, for perfectly ordered crystals, without zero-point energy, spin–orbit coupling or a Hubbard U."}, "structure": {"cell": {"a": 5.42}, "sites": [["Ga", "4a", 0, 0, 0], ["P", "4c", 0.25, 0.25, 0.25]], "relaxed_in": "revPBE+D3", "starting_structure": "a measured one from the Crystallography Open Database", "before_relaxation": {"space_group": "F-43m", "cell": {"a": 5.45}, "sites": [["Ga", "4a", 0, 0, 0], ["P", "4c", 0.25, 0.25, 0.25]]}}, "values": {"volume_Å3_per_atom": 19.91, "density_g_per_cm3": 4.2, "formation_energy_eV_per_atom": -0.388, "band_gap_eV": 1.63, "least_direct_gap_eV": 2.06, "magnetic_order": "none"}, "measured": ["Measured at an unlisted temperature: a = 5.450 Å (Wyckoff, Crystal Structures, volume 1, 1963; COD 9008846). The relaxed volume is 1.6% smaller."], "notes_on_the_results": {"notes": ["Relaxed GaP: space group F-43m, 2 atoms in the primitive cell, 19.91 Å³ per atom, 4.20 g/cm³", "Neighbours: Ga has 4 P at 2.35 Å [GaP₄ tetrahedron]. P has 4 Ga at 2.35 Å. The shortest Ga–Ga distance is 3.83 Å.", "Formation energy: −0.388 eV per atom, from α-Ga (space group Cmce) and black P (space group Cmce; measured enthalpies start from red P or else from white P, which lies higher).", "Magnetism: no moments survive from a start with parallel spins.", "Band gap (revPBE+D3): 1.63 eV, indirect, from Γ to a point near k = (0.85, 0, 0). The least direct gap is 2.06 eV, at Γ. Here k is in the reciprocal axes of the conventional cell."]}, "run_times": {"this_calculation": ["revPBE+D3 single point, 2 runs (2 atoms): 1 s (6×6×6 k-mesh, spin-polarised) and 1 s (1,024 k-points) on 4 vCPUs (Intel Xeon).", "revPBE+D3 relaxation (2 atoms, 6×6×6 k-mesh, 4 steps): 3 s on 4 vCPUs (Intel Xeon).", "revPBE+D3 single point with band energies, 3 runs (2 atoms, 6×6×6 k-mesh): from 1 s (bands at 69 k-points) to 1 s (bands at 6 k-points) on 4 vCPUs (Intel Xeon), summing to 3 s.", "s-dftd3, D3 dispersion energies at several volumes (2 atoms): 1 s on 4 vCPUs (AMD EPYC).", "Together these used 36 vCPU-seconds."]}}